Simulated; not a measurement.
{"material": "amorphous Hf₆₀La₄₀ oxynitride with 17% N", "nominal_atomic_percent": {"Hf": 22.56, "La": 15.04, "N": 10.61, "O": 51.79}, "how_its_cells_were_made": "The learned potential PET-MAD-S 1.6 cooled 6 melts of about 100 atoms (starting temperature 4400 to 4500 K) at 96 to 99 K/ps, with its pressure corrected to DFT's, to 45% of their starting temperature, and then to 300 K in a few ps. VASP, in r²SCAN+rVV10 without spin, then relaxed each glass's atoms and volume at 0 K. Springs kept the hot anions from pairing. So fast a quench leaves more disorder than a real glass has, and the composition may really crystallise or unmix.", "cells": 6, "density": {"method": "The volume that VASP's r²SCAN+rVV10 gave after the learned potential's quench.", "known_error": "It was 4% from the measured density (root mean square) in 45 oxide glasses and dense films.", "g_per_cm3": 8.24}, "thermal_conductivity": {"method": "Calculated by the harmonic theory of Allen and Feldman, in r²SCAN+rVV10 without spin, by our plane-wave PAW DFT code. That relaxed each cell's atoms again at its volume, to 0.003 eV/Å, and found its force constants by perturbation theory, at 500 eV and Γ. They were interpolated to 4×4×4 wavevectors, with the long-ranged forces of the Born charges. A mode's diffusivity sums its couplings to the others by the heat flux, and we gave that sum's delta function a Gaussian's standard deviation of 0.94 to 1 meV, which is four spacings of the lower half of the modes. The modes have Bose–Einstein statistics, and the structure is frozen at every temperature. Anharmonicity, the long free paths of sound waves, any electrons' heat and a film's interfaces are left out.", "known_error": "It usually reads low, and it failed its check on films. For about 55 bulk oxide glasses at room temperature, it gave a median 0.8 of the measured value, and 0.65 to 1.1 for eight in ten. About a quarter of those were measured as diffusivities, which we multiplied by our own heat capacities. For 19 oxide and nitride films the median was 0.8 too, but that range was 0.5 to 1.6, and it predicted the changes between one laboratory's films no better than assuming none. In–Zn and In–Ga–Zn oxides read 0.45 to 0.75, and no oxide of Hf or Zr could be checked. Other temperatures are nearly unchecked, and the cold values can be much lower still, as Si₃N₄'s was at 100 K.", "numerical_tests": "In tests on three to fourteen oxide cells each, other k-points, a higher cutoff or HSE06 moved the value at 300 K by under 2%. Twice the atoms moved Al₂O₃'s by 2%, and SiO₂'s by −1 ± 8%. VASP's force constants, with our own sum, agreed within 3% in two cells.", "cautions": ["Some of these results are doubtful; see the notes after them."], "at_300_k_w_per_m_k": 0.766, "its_standard_error_over_the_cells": 0.01, "by_cell_at_300_k_w_per_m_k": {"1": 0.738, "2": 0.753, "3": 0.778, "4": 0.766, "5": 0.752, "6": 0.81}, "thermal_diffusivity_at_300_k_mm2_per_s": 0.332, "by_temperature_w_per_m_k": {"100 K": 0.409, "150 K": 0.547, "200 K": 0.648, "250 K": 0.718, "300 K": 0.766, "400 K": 0.825, "500 K": 0.857, "600 K": 0.876}, "notes_on_the_results": {"cautions": ["In cell 1, some interpolated modes away from Γ are imaginary, and are left out."]}}, "minimum_thermal_conductivity": {"method": "Cahill and Pohl's formula, for comparison, with the speeds of sound from Voigt's averages of VASP's r²SCAN+rVV10 elastic constants. For those a learned potential proposed how the ions follow a strain.", "known_error": "For about 75 oxides and nitrides, the value at 300 K was a median 1.0 times the measured one, and 0.7 to 1.6 for eight in ten. Such cells' Young's moduli average about a fifth under the measured ones, so the speeds are probably a tenth low.", "longitudinal_and_transverse_speeds_km_per_s": [4.54, 2.29], "at_300_k_w_per_m_k": 0.79, "at_high_temperature_w_per_m_k": 0.86}, "thermodynamics": {"method": "Our harmonic sums over the same r²SCAN+rVV10 modes of our DFT code, at constant volume.", "known_error": "They weren't checked against measurements. They leave out anharmonicity, expansion, the glass transition and the configurational entropy.", "heat_capacity_j_per_g_k": {"100 K": 0.131, "150 K": 0.187, "200 K": 0.228, "250 K": 0.258, "300 K": 0.28, "400 K": 0.306, "500 K": 0.32, "600 K": 0.329}, "vibrational_entropy_at_300_k_j_per_k_and_mole_of_atoms": 23.0, "zero_point_energy_mev_per_atom": 60.0}, "vibrations": {"method": "Our sums over the same harmonic r²SCAN+rVV10 modes and Allen–Feldman diffusivities of our DFT code, with the cells pooled. A participation ratio is 1 where all atoms share a mode's energy equally.", "known_error": "They weren't checked against measurements. In four cells of various glasses, VASP's wavenumbers agreed within about 5 cm⁻¹ (root mean square). So small a cell describes the lowest band poorly, and overstates a localised mode's participation ratio.", "columns": ["per cent of the modes", "their mean diffusivity in mm²/s", "per cent of the conductivity at 300 K", "their mean participation ratio at Γ", "per cent of the infrared intensity at Γ, by the Born charges of every cell"], "by_wavenumber_per_cm": {"0 to 50": [2.7, 0.716, 7.2, 0.21, 0.3], "50 to 100": [10.6, 0.449, 17.8, 0.26, 1.2], "100 to 150": [12.2, 0.383, 17.2, 0.28, 2.9], "150 to 200": [10.2, 0.3, 10.9, 0.33, 5.0], "200 to 250": [8.2, 0.202, 5.7, 0.33, 7.7], "250 to 300": [7.1, 0.261, 6.0, 0.3, 16.3], "300 to 350": [7.3, 0.318, 7.2, 0.3, 18.4], "350 to 400": [7.0, 0.322, 6.6, 0.3, 13.3], "400 to 450": [6.7, 0.327, 5.9, 0.3, 10.2], "450 to 500": [6.4, 0.306, 4.9, 0.28, 7.6], "500 to 550": [5.9, 0.31, 4.2, 0.27, 6.6], "550 to 600": [5.2, 0.292, 3.2, 0.26, 4.3], "600 to 650": [3.2, 0.269, 1.6, 0.23, 2.4], "650 to 700": [2.9, 0.213, 1.1, 0.2, 1.5], "700 to 750": [2.6, 0.11, 0.4, 0.14, 1.0], "750 to 800": [1.4, 0.071, 0.1, 0.07, 0.9], "800 to 850": [0.5, 0.034, 0.0, 0.03, 0.5]}}, "dielectric_response": {"method": "Perturbation theory in r²SCAN+rVV10 by our DFT code, on a shifted 2×2×2 mesh, with the ions' part from the harmonic modes at Γ. One soft mode can dominate that part in a cell, so these are medians over every cell.", "known_error": "These weren't themselves checked against measurements. In 356 oxide cells both constants were a median 2% above those of a method in VASP, whose static constant erred by about 25% against measured oxides. That one was 1.6 to 1.8 times too high for five of nine films with much La or Zr, and only 0.4 to 0.6 of the four highest measured constants, those of Nb₂O₅, SrTa₂O₆, LaLuO₃ and a bismuth borate.", "electronic_dielectric_constant": 4.83, "static_dielectric_constant": 25.0, "mean_born_charges_e": {"Hf": 4.68, "La": 4.25, "N": -3.2, "O": -2.63}}, "run_times": ["r²SCAN+rVV10 relaxation, perturbation theory with a field and Allen–Feldman sums in our DFT code, 6 runs (96 to 101 atoms): 825 to 1,302 s each on 16 vCPUs (AMD EPYC, Intel Xeon)."]}